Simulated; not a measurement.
{"formula": "Mg2PdAl6", "space_group": "P-3m1", "property": "orbital make-up of the electronic states", "method": {"name": "r²SCAN, with Löwdin's projections of the states", "program": "our DFT code", "known_error": "In our tests on 61 crystals, our DFT code and VASP agreed within 0.05 eV on a centre and 1 point on a share nine times in ten, but another choice of orbitals often changes a share by 10 to 60% of itself, and typically moves a centre by 0.1 eV, or by 0.3 for an early metal's d and 0.7 for a metal's p."}, "notes": ["Our DFT code projects the states on free atoms' orbitals, made orthogonal by Löwdin's method, and our own script averages over energy, so counts and shares are approximate.", "A shell's centre is the mean energy of the middle 80% of its filled states, over all its element's atoms, and its marks are the means around their 10% and 90% points. Its count includes its share of the bonds, so a formally empty shell has one too.", "Energies are from the Fermi level, and states are counted down to −12 eV, or −17 for Al 3p. A shell may have gaps between its marks, so its centre is a mean and needn't be a level. Weight in a distant band can pull a mark far out, and the centre too.", "Densities of states are of both spins, and are converged to about 5%, except beside narrow peaks and in dips. Those at the Fermi level are averaged over about 0.1 eV, so beside a steep edge they take in its tail.", "The rest of the states lies in shells that aren't named, such as most elements' outer s, or in no orbital, as between the atoms. Most metals' empty p shells aren't projected on, so their neighbours' counts and shares take in part of that weight."], "values": {"filled_shells": {"Pd 4d": {"electrons_per_atom": 9.4, "centre_eV": -4.27, "lower_mark_eV": -5.5, "upper_mark_eV": -2.8}, "Al 3p": {"electrons_per_atom": 2.4, "centre_eV": -3.79, "lower_mark_eV": -7.9, "upper_mark_eV": -0.8}}, "states_at_the_fermi_level_per_eV_per_atom": 0.31, "mean_states_per_eV_per_atom_in_ranges_from_the_fermi_level": {"−1.5 to 0 eV": 0.32, "−0.3 to 0 eV": 0.31, "0 to 0.3 eV": 0.35, "0 to 1.5 eV": 0.38}, "shares_at_the_fermi_level_percent": {"Al 3p": 57, "Pd 4d": 5, "the rest": 38}, "states_at_the_fermi_level_per_eV_per_atom_of_its_element": {"Pd 4d": 0.14, "Al 3p": 0.27}}, "structure": {"cell": {"a": 5.44, "c": 6.265}, "sites": [["Mg", "2d", "1/3", "2/3", 0.091], ["Pd", "1a", 0, 0, 0], ["Al", "6i", 0.1685, 0.8315, 0.6742]], "relaxed_in": "r²SCAN", "starting_structure": "a calculated one from the Alexandria database"}, "ground_state": {"method": "r²SCAN", "program": "our DFT code", "energy_above_hull_meV_per_atom": 88, "magnetic_order": "none"}, "notes_on_the_results": {"notes": ["Within 1.5 eV of the Fermi level the density of states, per eV and atom and averaged over about 0.1 eV, is highest (0.44) at +1.10 eV. Within 1.5 eV of the Fermi level it is lowest (0.29) at −1.45 eV."]}, "run_times": {"this_property": ["Our DFT code, r²SCAN single point with density of states (9 atoms, 384 k-points, 2,156-point k-mesh for the density of states): 10 s on 16 vCPUs (AMD EPYC)."]}}